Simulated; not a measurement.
{"formula": "Cs2HgPo", "space_group": "Fm-3m", "property": "effective masses", "method": {"name": "r²SCAN+rVV10 without spin–orbit coupling or phonons, as the bare bands' conductivity masses, averaged over each edge's carriers at 300 K", "program": "The DFT code and BoltzTraP2 26.3.1", "known_error": "Without spin–orbit coupling, masses in compounds of Tl, Pb, Bi, Po or At can be far off, and in our tests on two lead chalcogenides were about four times the measured ones or more."}, "notes": ["The distance to the next band is the least at one k-point, among the states within 0.1 eV of the edge.", "Spin–orbit coupling on its heavy atoms can change the masses markedly.", "Coordinates of k are in the reciprocal axes of the conventional cell.", "The remaining notes are on the crystal's structure and ground state.", "Nearly all the compounds of Po from which the hull is built are copies of like elements' compounds, so a missing competing phase is likelier than usual.", "Without spin–orbit coupling, the gap in r²SCAN+rVV10 of a compound of Pb, Bi or Po can be far wider than the real one, as it is in PbTe and Bi₂Te₃.", "With spin–orbit coupling a gap in r²SCAN+rVV10 is usually too narrow, so it needn't be nearer the real one than the gap without."], "structure": {"cell": {"a": 8.985}, "sites": [["Cs", "8c", 0.25, 0.25, 0.25], ["Hg", "4a", 0, 0, 0], ["Po", "4b", 0.5, 0.5, 0.5]], "relaxed_in": "r²SCAN+rVV10", "starting_structure": "a guess, made by putting other elements into another crystal's structure, with its cell estimated from like compounds, by learned potentials and a fit to DFT's volumes"}, "values": {"electron_mass_mₑ": 0.32, "electron_density_of_states_mass_mₑ": 1.4, "effective_density_of_conduction_states_at_300_K_per_cm3": 4e+19, "conduction_bottom_at": "near k = (0.48, 0, 0)", "distance_to_the_next_conduction_band_eV": 0.98, "hole_mass_mₑ": 1.4, "hole_density_of_states_mass_mₑ": 5.5, "effective_density_of_valence_states_at_300_K_per_cm3": 3.2e+20, "valence_top_at": "L", "distance_to_the_next_valence_band_eV": 0.06}, "ground_state": {"method": "r²SCAN+rVV10", "program": "dft", "energy_above_hull_meV_per_atom": 4, "magnetic_order": "none"}, "run_times": {"this_property": ["r²SCAN+rVV10 single point with band energies, 3 runs (4 atoms, 4×4×4 k-mesh): from 9 s (bands at 20 k-points) to 21 s (bands at 124 k-points) on 4 vCPUs (Intel Xeon), summing to 41 s.", "r²SCAN+rVV10 single point with band energies, 4 runs (4 atoms, 4×4×4 k-mesh): from 4 s (bands at 248 k-points) to 11 s (bands at 320 k-points) on 16 vCPUs, summing to 30 s.", "BoltzTraP2, band interpolation and Boltzmann transport (4 atoms, 4 bands, 604 irreducible k-points): 17 s on 4 vCPUs (Intel Xeon).", "Together these used 12 vCPU-minutes."]}}